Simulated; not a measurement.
{"formula": "MnAsO4", "space_group": "P2_1/c", "property": "electronic permittivity and Born charges", "method": {"name": "HSE06 perturbation theory, with the ions held, on the structure from r²SCAN+U (U = 1.7 eV on Mn), in its magnetic order", "program": "dft", "known_error": "In our tests of HSE06 on 15 magnetic insulators, beside four in which it gave no value or didn't finish, the electronic permittivity was typically 6% from the measured one, and no crystal's mean error was much over 10%, except in two compounds of Eu, whose values were 20 and 51% too high."}, "notes": ["The indices and the reflectance, at normal incidence, hold well below the gap and above the vibrations, and the polarisability is by Clausius and Mossotti's relation. A single permittivity is a mean over directions, and the single index and the reflectance follow from the mean electronic permittivity. The principal indices are listed lowest first, and the birefringence is their spread.", "Tensors have x along a and y in the plane of a and b, and a Born tensor is that of the atom at its site's listed position, with a row for each direction of the field. An element's sites are numbered in the structure's order.", "The structure's stability wasn't tested in HSE06.", "The remaining notes are on the crystal's structure and ground state.", "In our tests on oxides, the gap in r²SCAN with a U missed measured ones by 0.5 eV on average, and was about as often too wide as too narrow.", "r²SCAN+U can choose the wrong magnetic order, or give one to a crystal that really has none."], "caution": "Some of these results are doubtful; see the notes after them.", "values": {"electronic_permittivity": 3.82, "refractive_index": 1.95, "principal_refractive_indices": [1.892, 1.961, 2.007], "birefringence": 0.115, "reflectance_below_the_gap": 0.104, "electronic_polarisability_Å3_per_formula_unit": 8.35, "electronic_permittivity_tensor": [[3.86, 0, -0.22], [0, 3.85, 0], [-0.22, 0, 3.75]], "born_charges_e": [{"site": "Mn1", "mean": 3.48, "tensor": [[3.22, 0.45, 0.04], [0.71, 3.6, 0.88], [-0.99, -0.42, 3.62]]}, {"site": "Mn2", "mean": 3.48, "tensor": [[3.89, 0.01, -0.9], [0.52, 3.24, 0.07], [0.41, 0.48, 3.3]]}, {"site": "As", "mean": 4.22, "tensor": [[4.42, 0.46, -0.03], [-0.16, 4.5, 0.07], [-0.35, -0.29, 3.73]]}, {"site": "O1", "mean": -2.01, "tensor": [[-1.02, 0.49, 0], [0.05, -3.02, -0.37], [0.02, -0.37, -1.98]]}, {"site": "O2", "mean": -1.85, "tensor": [[-2.36, 0.83, -0.66], [0.85, -1.67, 0.41], [-0.7, 0.38, -1.53]]}, {"site": "O3", "mean": -1.92, "tensor": [[-2.09, -0.76, 0.79], [-0.74, -1.7, 0.54], [1.01, 0.78, -1.97]]}, {"site": "O4", "mean": -1.92, "tensor": [[-2.51, -0.91, 0.33], [-0.83, -1.53, 0.2], [0.3, 0.19, -1.71]]}]}, "structure": {"cell": {"a": 4.806, "b": 8.964, "c": 7.993, "beta": 122.96}, "sites": [["Mn", "2a", 0, 0, 0], ["Mn", "2d", 0.5, 0, 0.5], ["As", "4e", 0.1825, 0.18, 0.7186], ["O", "4e", 0.1438, 0.1303, 0.2273], ["O", "4e", 0.1734, 0.6238, 0.9871], ["O", "4e", 0.2458, 0.1225, 0.9367], ["O", "4e", 0.4871, 0.6209, 0.7858]], "relaxed_in": "r²SCAN+U (U = 1.7 eV on Mn)", "starting_structure": "a measured one from the Crystallography Open Database"}, "ground_state": {"method": "r²SCAN+U", "program": "dft", "energy_above_hull_meV_per_atom": 0, "magnetic_order": "ferromagnetic"}, "notes_on_the_results": {"notes": ["Where the gap without exact exchange is narrow or closed, as it is here, HSE06's electronic permittivity can be far off."]}, "run_times": {"this_property": ["HSE06 single point (24 atoms, 36 k-points, spin-polarised): 6.2 min on 16 vCPUs (AMD EPYC).", "HSE06 DFPT permittivity and Born charges with their ground state (24 atoms, 36 k-points, spin-polarised): 57 min on 32 vCPUs (AMD EPYC).", "Together these used 32 vCPU-hours."]}}